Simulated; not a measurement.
{"formula": "Zn3BeSe4", "space_group": "I-42m", "property": "point defect", "of": {"defect": "N on Se's site"}, "method": {"name": "r²SCAN supercell at one k-point, searched from several starting structures in PBEsol, corrected for its size, and set against HSE06's band edges", "program": "VASP 6.6.1, with our DFT code for the band edges and the permittivity, and pydefect 0.10.1 for the correction", "known_error": "Twenty-four acceptors' levels were 0.26 eV from measured ones on average, and mostly too deep; formation energies were 0.5 eV off for Schottky and Frenkel pairs, nearly all in halides, and a like calculation of neutral oxygen vacancies was 0.8 eV off."}, "notes": ["Charges from +1 to −1 were calculated, in a supercell of 48 atoms whose images lie 10.4 Å apart. There, at one mean-value k-point, away from Γ, VASP relaxed ten defect structures with PBEsol, and then, with r²SCAN, the best at each charge that the defect held. A relaxation stops, often at its first step in the second functional, once it is predicted to gain under 4 meV more in the first or 8 meV in the second, and that gain is counted. One that runs out of steps may have up to 50 meV left. The size correction (after Kumagai and Oba) uses a static permittivity of 9.0 to 9.1 by axis.", "N₂ is taken as no richer than at 1000 K and 1 bar, and all else is at 0 K.", "The remaining notes are on the crystal's structure and ground state.", "The gap in r²SCAN is typically 20 to 30% too narrow, by our tests."], "values": {"host_band_gap_eV": 2.98, "stable_charges": [1, 0, -1], "transition_levels": [{"charges": "+1/0", "above_valence_band_eV": 0.01, "below_conduction_band_eV": 2.97}, {"charges": "0/-1", "above_valence_band_eV": 0.09, "below_conduction_band_eV": 2.89, "kind": "shallow acceptor"}], "formation_energy_with_fermi_level_at_valence_band_top_eV": {"+1": 3.57, "0": 3.58, "-1": 3.67}, "formation_energy_with_fermi_level_in_mid_gap_eV": 2.18, "growth_for_these_energies": {"favours_the_defect": "most", "chemical_potentials_from_elements_at_0_K_eV": {"N": -1.03, "Se": -0.53}, "in_equilibrium_with": ["the phases into which the crystal would decompose, in its place", "N₂ gas at 1000 K and 1 bar", "solid BeSe from the Materials Project", "solid Be₃N₂ from the Materials Project"]}}, "structure": {"cell": {"a": 5.542, "c": 11.049}, "sites": [["Zn", "2a", 0, 0, 0], ["Zn", "4d", 0, 0.5, 0.25], ["Be", "2b", 0, 0, 0.5], ["Se", "8i", 0.2342, 0.2342, 0.3815]], "relaxed_in": "r²SCAN", "starting_structure": "a calculated one from the Alexandria database"}, "ground_state": {"method": "r²SCAN", "program": "our DFT code", "energy_above_hull_meV_per_atom": 10, "magnetic_order": "none"}, "notes_on_the_results": {"notes": ["Aligned by the mean electrostatic potential, HSE06's valence-band top lies 0.33 eV below r²SCAN's, and its conduction-band bottom 0.17 eV above r²SCAN's, whose gap is 2.47 eV with the supercell's settings. Unless it is said below, a deep level stays put while those edges move, so its depth changes by that edge's shift.", "The level (0/−1) is shallow: no deeper state of its hole was found by a search that began in PBEsol, and a hydrogen-like model with a calculated band mass of 0.56 free-electron masses binds it by roughly 0.092 eV.", "At a charge of −1, it has 1 Be at 1.65 Å and 3 Zn at 1.99 Å, where Se had 1 Be at 2.25 Å and 3 Zn at 2.45 Å. At a charge of +1, it has 1 Be at 1.67 Å, 1 Se at 2.00 Å and 2 Zn at 2.05 Å, where Se had 1 Be at 2.25 Å and 3 Zn at 2.45 Å (of which 1 Zn is now 4.05 Å away), and lies 1.0 Å off the site, and one Se atom has moved 0.8 Å towards the defect's site.", "These energies put the crystal 10 meV per atom above its competing phases of other formulas, which is within the functional's error, so it is taken as level with them, which narrows the chemical potentials' range or fixes them.", "The level (+1/0) lies so near the valence-band top that the charge +1 may not be stable. Only the nearest neighbours are listed, so longer bonds may be left out. HSE06 often makes so wide a gap too narrow, by a few tenths of an eV or, in the widest, by over 2 eV, so levels may lie further from one edge or both than is given, and one just inside the true gap may be missed. The edges' error also passes into the formation energies of charged states, and of those with a shallow or localised carrier."]}, "run_times": {"this_property": ["Our DFT code, r²SCAN single point (8 atoms, 75 k-points): 7 s on 4 vCPUs (AMD EPYC).", "Our DFT code, HSE06 single point (8 atoms, 75 k-points): 23 s on 16 vCPUs (AMD EPYC).", "Our DFT code, r²SCAN single point with band energies (8 atoms, 147 k-points, bands at 4 k-points): 8 s on 4 vCPUs (AMD EPYC).", "Our DFT code, r²SCAN DFPT Γ-point phonons, permittivity and Born charges with their ground state (8 atoms, 5×5×5 k-mesh, further k-points of its own for the field's response): 26 s on 16 vCPUs (AMD EPYC).", "pydefect, finite-size charge corrections, 9 runs: 2 s each on 4 vCPUs (AMD EPYC), summing to 18 s.", "Its runs, timed or not, include those on the perfect crystal, and any on an element, but not those behind its hull of competing phases."]}}